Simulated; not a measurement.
{"formula": "NaOsO3", "space_group": "Pnma", "property": "the elastic constants, and the bulk, shear and Young's moduli", "method": {"name": "small strains, starting from the crystal as relaxed in MS2", "program": "VASP 6.6.1", "run_in": "MS2", "as_run": ["VASP strained the relaxed crystal, in MS2."], "in_general": "The cell is strained slightly along each independent direction, its atoms are relaxed, and the elastic constants are read from the stresses, in the ground state's own method and magnetic order. The moduli are Hill's means for a dense polycrystal at 0 K. They say how a perfect crystal gives at first, and nothing of when it yields or breaks. Our DFT code, VASP or ABINIT gives the forces and stresses, and our own scripts fit the constants to them. Outside our DFT code they also relax the atoms, and they correct VASP's stress for its cutoff."}, "notes": ["VASP strained the relaxed crystal, in MS2."], "values": {"bulk_modulus_in_GPa": 166, "shear_modulus_in_GPa": 96, "Young's_modulus_in_GPa": 242}, "structure": {"cell": {"a": 5.367, "b": 7.548, "c": 5.31}, "sites": [["Na", "4c", 0.0392, 0.25, 0.4896], ["Os", "4a", 0, 0, 0], ["O", "4c", 0.4886, 0.25, 0.5848], ["O", "8d", 0.2089, 0.5428, 0.7074]], "relaxed_in": "MS2", "starting_structure": "a calculated one from the Materials Project"}, "notes_on_the_results": {"notes": ["Elastic constants in GPa (atoms relaxed under strains of about 1%, x along a and y in the plane of a and b): C₁₁ = 292, C₁₂ = 74.9, C₁₃ = 150, C₂₂ = 376, C₂₃ = 56.6, C₃₃ = 268, C₄₄ = 69.7, C₅₅ = 153, C₆₆ = 76.1.", "A polycrystal, by Hill's mean: bulk modulus 166 GPa, shear modulus 96.3 GPa, Young's modulus 242 GPa, Poisson's ratio 0.26."]}, "run_times": {"this_calculation": ["The learned potential PET-OMat, finite-difference Hessian to precondition DFT's relaxation, 7 runs (20 atoms): 13 to 14 s each on 4 vCPUs (AMD EPYC), summing to 95 s.", "VASP, MS2 relaxation in a fixed cell for the elastic constants, 7 runs (20 atoms, 968 k-points, spin-polarised): from 74 min (5 steps) to 4.2 h (8 steps) on 32 vCPUs, summing to 18 h.", "VASP, MS2 single point for the elastic constants (20 atoms, 968 k-points, spin-polarised): 43 min on 32 vCPUs (AMD EPYC).", "Together these used 603 vCPU-hours."]}}